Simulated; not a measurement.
{"formula": "C3H10CuO8", "space_group": "P-1", "property": "band gap", "method": {"name": "HSE06, without phonons or spin–orbit coupling", "program": "dft", "known_error": "In our tests on nine magnetic oxides of copper, HSE06's gap was always wider than the measured one, by 1.4 eV on average."}, "notes": ["The least direct gap is taken within one spin.", "Excitations within a partly filled d shell can absorb light far below this gap.", "Coordinates of k are in the reciprocal axes of the conventional cell.", "The remaining notes are on the crystal's structure and ground state.", "r²SCAN binds monovalent Cu in oxides too weakly against divalent Cu and the metal, by about 0.1 eV for each Cu atom in our test against measurement. So it makes Cu₂O unstable against CuO and Cu, though the real one is stable.", "r²SCAN+rVV10 can choose the wrong magnetic order, or give one to a crystal that really has none."], "caution": "The crystal's structure or ground state is in some doubt; see the notes after the results.", "structure": {"cell": {"a": 5.136, "b": 7.531, "c": 9.948, "alpha": 106.36, "beta": 98.28, "gamma": 94.01}, "sites": [["Cu", "1a", 0, 0, 0], ["Cu", "1b", 0, 0, 0.5], ["H", "2i", 0.1557, 0.5445, 0.291], ["H", "2i", 0.2276, 0.9867, 0.7328], ["H", "2i", 0.2445, 0.9663, 0.2901], ["H", "2i", 0.265, 0.4593, 0.1288], ["H", "2i", 0.2627, 0.2781, 0.8765], ["H", "2i", 0.3159, 0.8088, 0.6267], ["H", "2i", 0.3098, 0.3592, 0.688], ["H", "2i", 0.3646, 0.33, 0.5324], ["H", "2i", 0.3887, 0.841, 0.3761], ["H", "2i", 0.4707, 0.1691, 0.9395], ["C", "2i", 0.1353, 0.6308, 0.8769], ["C", "2i", 0.1457, 0.42, 0.2016], ["C", "2i", 0.2887, 0.2759, 0.2512], ["O", "2i", 0.1691, 0.8884, 0.6399], ["O", "2i", 0.2108, 0.7941, 0.9612], ["O", "2i", 0.2191, 0.8915, 0.3551], ["O", "2i", 0.248, 0.1045, 0.1778], ["O", "2i", 0.2874, 0.5068, 0.8608], ["O", "2i", 0.2906, 0.1542, 0.8848], ["O", "2i", 0.3342, 0.2645, 0.6016], ["O", "2i", 0.4549, 0.3319, 0.3635]], "relaxed_in": "r²SCAN+rVV10", "starting_structure": "a measured one from the Crystallography Open Database"}, "values": {"band_gap_eV": 4.23, "gap_type": "between opposite spins", "valence_top_at": "zone-boundary point k = (0, 0.5, 0)", "conduction_bottom_at": "zone-boundary point k = (0, 0.5, −0.5)", "least_direct_gap_eV": 4.43, "least_direct_gap_at": "zone-boundary point k = (0, 0, 0.5)", "sizes_of_the_largest_moments_within_atomic_spheres_μB": {"Cu": 0.81}}, "ground_state": {"method": "r²SCAN+rVV10", "program": "dft", "energy_above_hull_meV_per_atom": 52, "band_gap_eV": 1.39, "magnetic_order": "ferromagnetic", "kind_of_order_is_decided_in_this_method": false}, "notes_on_the_results": {"notes": ["The valence top is in the majority spin, and the conduction bottom in the other.", "The remaining notes are on the crystal's structure and ground state.", "The magnetic order is undecided, since the lowest states are too close to rank with confidence."]}, "run_times": {"this_property": ["HSE06 single point with band energies (44 atoms, 24 k-points, bands at 4 k-points, spin-polarised): 66 s on 16 vCPUs (AMD EPYC)."]}}